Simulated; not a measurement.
{"formula": "Tl3GdS3", "space_group": "P2_1/m", "property": "refractive index and optical absorption", "method": {"name": "r²SCAN+rVV10 by independent particles, moved to HSE06's gap, without excitons, local fields, phonons or spin–orbit coupling", "program": "dft", "known_error": "We have no test on magnets, and in our tests on 54 other crystals with direct gaps over 1.2 eV, it missed the refractive index measured below the gap by 3% on average."}, "notes": ["In a magnet one shift for all transitions is crude, and those within an ion's own shell, which colour many such crystals, are missing. If p, d or f levels of Tl form a band edge, spin–orbit coupling mixes them, which can brighten a weak or forbidden transition, though not one that parity forbids, and can shrink the spread between polarisations. r²SCAN+rVV10 misplaces the f levels of Gd, so the transitions from or to them are unreliable.", "Spin–orbit coupling, which is left out, narrows the band gap by an estimated 0.11 eV, and may move the onsets by as much.", "The onsets share the error of HSE06's gap. In our tests on 150 semiconductors to which it gave 1 to 4 eV, HSE06 missed the measured gap by 0.3 eV on average, and was up to about 1 eV too narrow in ionic ones.", "The remaining notes are on the crystal's structure and ground state.", "The gap in r²SCAN+rVV10 is typically 20 to 30% too narrow, by our tests.", "With spin–orbit coupling a gap in r²SCAN+rVV10 is usually too narrow, so it needn't be nearer the real one than the gap without.", "r²SCAN+rVV10 can choose the wrong magnetic order, or give one to a crystal that really has none."], "caution": "The crystal's structure or ground state is in some doubt; see the notes after the results.", "structure": {"cell": {"a": 8.569, "b": 4.047, "c": 11.698, "beta": 96.43}, "sites": [["Tl", "2e", 0.1062, 0.25, 0.3525], ["Tl", "2e", 0.1755, 0.25, 0.856], ["Tl", "2e", 0.6637, 0.25, 0.8829], ["Gd", "2e", 0.6121, 0.25, 0.3831], ["S", "2e", 0.1678, 0.25, 0.6035], ["S", "2e", 0.5815, 0.25, 0.1473], ["S", "2e", 0.6101, 0.25, 0.6191]], "relaxed_in": "r²SCAN+rVV10", "starting_structure": "a guess, made by putting other elements into another crystal's structure, and relaxing or resizing it with learned potentials"}, "values": {"refractive_index_at_long_wavelengths": 2.77, "electronic_permittivity": 7.65, "refractive_index_at_589_nm": 3.15, "refractive_index_at_589_nm_by_polarisation": {"at 39° from c": 3.08, "along b": 3.11, "at 46° from a": 3.25}, "birefringence_at_long_wavelengths": 0.074, "birefringence_at_589_nm": 0.167, "abbe_number": null, "onset_of_direct_absorption_at_1_per_μm_eV": 2.32, "onset_above_band_gap_eV": 0.74, "onset_of_direct_absorption_at_10_per_μm_eV": 2.69, "direct_absorption_at_589_nm_per_μm": 0, "efficiency_of_an_ideal_solar_cell_0.5_μm_thick_by_direct_absorption_percent": 10.3}, "ground_state": {"method": "r²SCAN+rVV10", "program": "dft", "energy_above_hull_meV_per_atom": 0, "magnetic_order": "antiferromagnetic"}, "notes_on_the_results": {"notes": ["Every transition is moved up by 0.26 eV, which makes the least direct gap 1.86 eV, as in HSE06. The band gap in HSE06 is 1.58 eV, and without phonons nothing is absorbed between the two.", "The transition across r²SCAN+rVV10's least direct gap is forbidden or nearly so: its Kane energy 2|p|²/m is under 0.01 eV. The first transition at that point whose mean Kane energy is 1 eV or more lies 0.50 eV higher.", "Direct absorption that is under 1 per μm, but can still matter in a thick piece, begins at the least direct gap of 1.86 eV.", "Some polarisation reaches 1 per μm at 2.24 eV, and at 2.57 eV all of them do, a spread of 0.33 eV. The first polarisation lies at 20° from a and the last along b, 90° apart.", "Up to 9 eV, the mean ε₂, smoothed by 0.1 eV, has a peak of 13 at 4.5 eV.", "The mean index rises by 0.5134 from 656 to 486 nm, for an Abbe number of 4.2, which doesn't count, since the crystal absorbs at or near those wavelengths.", "Sunlight (AM1.5G) offers 26.1 mA/cm² above the band gap of 1.58 eV, of which a film 500 nm thick on a mirror, with no reflection at its front, absorbs 8.9 by direct transitions. With only the radiative loss of a perfect absorber with that gap, a film's efficiency would be 10.3%.", "The remaining notes are on the crystal's structure and ground state.", "The ground state's band edges weren't searched for again with spin–orbit coupling, so its gap with that may be too wide."]}, "run_times": {"this_property": ["HSE06 single point with band energies (28 atoms, 12 k-points, bands at 6 k-points, spin-polarised): 91 s on 32 vCPUs (Intel Xeon).", "PBEsol+U single point (28 atoms, 4 k-points, spin-polarised): 20 s on 4 vCPUs (Intel Xeon).", "HSE06 single point (28 atoms, 12 k-points, spin-polarised): 70 s on 32 vCPUs (Intel Xeon).", "r²SCAN+rVV10 single point with independent-particle optics (28 atoms, 60 k-points, 30-point k-mesh for the optics, 340 bands, k·p interpolation between the k-points, spin-polarised): 6.8 min on 16 vCPUs (Intel Xeon).", "r²SCAN+rVV10 single point with independent-particle optics (28 atoms, 60 k-points, 1 k-point for the optics, 100 empty bands, spin-polarised): 3.8 min on 16 vCPUs (Intel Xeon).", "Together these used 4.3 vCPU-hours."]}}